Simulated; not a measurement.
{"formula": "HfZrO4", "space_group": "Cmmm", "property": "a dopant's or impurity's charge states, levels and formation energy", "of": {"defect": "Ti on Zr's site"}, "series": ["Guests on Zr's site in HfZrO4 (Cmmm)", "Ti on Zr's site in different crystals"], "results": {"r²SCAN": {"method": {"name": "r²SCAN supercell at one k-point, searched from several starting structures in PBEsol, corrected for its size, and set against HSE06's band edges, with the energies of the states that are stable or nearly so from a larger supercell of 144 atoms", "program": "VASP 6.6.1 for the supercells and the alignment of the band edges, and our DFT code for the host's permittivities, gap in HSE06 and competing phases, with our own scripts for the search, the relaxations and the size correction", "known_error": "As it's run here, against 45 measured levels of 3d metals on a site (19 in Si or Ge), this method was 0.21 eV off on average, or 17% of the gap (101% at worst), and mostly too high, where guessing mid-gap is 24% off. Any that it didn't find in the gap (8) count as at its edge. That missed our pass mark, since it often mistook the change from one guest to another. As it's run here, 30 levels of 3d metals were 0.19 eV from measured ones on average, or 22% of their mean depth, and mostly too high. Any that it didn't find in the gap (1) count as at its edge. The tests of the method as it's run here weren't blind: the calculation, and our rules for which values count, were refined after results on those cases had been seen, though nothing was fitted to them. With earlier builds and no larger supercell, a blind test passed our mark on 28 levels of Ti to Cu, nearly all in tetrahedral semiconductors, whose depths were 0.18 eV from measured ones on average (21% of the mean depth), though both in gaps of over 3.5 eV were 0.8 eV too high. Localised holes have come out as much as 0.8 eV too deep, which for Zn in Ga₂O₃ was 108% of the measured depth. Formation energies were checked only for 8 interstitial 3d metals in Si, and were 0.43 eV (16%) from measured ones on average, and mostly too low.", "formation_energies": "They are VASP's, all lowered by 0.15 eV, which is our DFT code's difference from it on single points at a charge of 0, each with its own elements. That is because VASP's PAW files here are lighter. At a charge of −2 the shifted energy still lies about 0.13 eV below our DFT code's."}, "values": {"host_band_gap_in_HSE06_eV": 5.3, "stable_charges": [2, 1, 0, -1, -2], "transition_levels": [{"charges": "+2/+1", "above_valence_band_eV": null, "below_conduction_band_eV": null}, {"charges": "+1/0", "rests_on": "the carrier's orbital in the distorted cell without it, which avoids self-interaction", "above_valence_band_eV": 0.6, "below_conduction_band_eV": 4.7, "kind": "hole localised at the defect"}, {"charges": "0/-1", "above_valence_band_eV": 3.85, "below_conduction_band_eV": 1.44}, {"charges": "-1/-2", "above_valence_band_eV": 4.91, "below_conduction_band_eV": 0.39}], "formation_energy_with_fermi_level_at_valence_band_top_eV": {"+2": -0.46, "+1": -0.42, "0": 0.18, "-1": 4.03, "-2": 8.94}, "formation_energy_with_fermi_level_in_mid_gap_eV": 0.18, "growth_for_these_energies": {"favours_the_defect": "most", "chemical_potentials_from_elements_at_0_K_eV": {"Ti": -7.8, "Zr": -9.04}, "in_equilibrium_with": ["the phases into which the crystal would decompose, in its place", "solid TiO₂ from the Materials Project", "solid ZrO₂ from the Materials Project"]}, "unpaired_electrons": {"+2": 0, "+1": 1, "0": 0, "-1": 1, "-2": 2}, "further_charges_may_be_stable": true}, "bader_charges": {"method": "Bader's partition of r²SCAN's density in our DFT code, on VASP's structures and spins, in units of e. They are usually much smaller than formal charges.", "by_the_cell's_charge": {"+2": {"guest": 2.35, "atom_that_it_replaces": 2.72, "nearest_neighbours": [{"element": "O", "count": 6, "mean_charge": -1.1, "in_the_perfect_crystal": -1.36}]}, "0": {"guest": 2.4, "atom_that_it_replaces": 2.72, "nearest_neighbours": [{"element": "O", "count": 6, "mean_charge": -1.32, "in_the_perfect_crystal": -1.36}]}, "−1": {"guest": 2.07, "atom_that_it_replaces": 2.72, "nearest_neighbours": [{"element": "O", "count": 6, "mean_charge": -1.35, "in_the_perfect_crystal": -1.36}]}, "−2": {"guest": 1.75, "atom_that_it_replaces": 2.72, "nearest_neighbours": [{"element": "O", "count": 6, "mean_charge": -1.36, "in_the_perfect_crystal": -1.36}]}}}, "second_code": {"method": "Our DFT code repeated the stable states in r²SCAN as single points on VASP's structures and spins, with its own PAW files and its own energies of the elements. It then searched each for a lower electronic state, with the spin free and the atoms held. The structures, the band edges, any change in a larger supercell and any hydrogen-like estimate are taken from the first calculation, so those aren't checked. For a localised carrier only the closed shell at its structure was repeated, since its energy is taken from that.", "levels_above_valence_band": {"(+1/0)": {"VASP_eV": 0.6, "dft_eV": 0.61, "difference_as_percent_of_the_gap": 0.2}, "(0/−1)": {"VASP_eV": 3.85, "dft_eV": 3.9, "difference_as_percent_of_the_gap": 0.9}, "(−1/−2)": {"VASP_eV": 4.91, "dft_eV": 4.99, "difference_as_percent_of_the_gap": 1.5}}, "formation_energy_from_the_elements_in_mid_gap": {"VASP_eV": 1.57, "dft_eV": 1.42, "difference_as_percent": -9.4}, "search_by_charge": {"+2": "It found no state more than 0.05 eV lower.", "0": "It found no state more than 0.05 eV lower.", "−1": "It found no state more than 0.05 eV lower.", "−2": "It found no state more than 0.05 eV lower."}}, "g0w0": {"method": "Our DFT code ran G₀W₀ from r²SCAN, without spin–orbit coupling, on the host's own cell, with a k-mesh of 5×3×3, and on the defect's closed shells, with the supercell's 72 sites and one k-point. A closed shell's quasiparticle gives the level with the atoms held, and our own code corrects that for the cell's size, taking its charge as a point. VASP's energy of the relaxation that follows is added where an electron leaves, and subtracted where one arrives. A level that takes several electrons at once is the mean of its steps. These levels weren't converged in the cell's size or checked against measurements, and a d or f level can depend strongly on the functional from which G₀W₀ starts.", "host's_gap_eV": 5.73, "levels": {"(0/−1)": {"r²SCAN's_level_as_percent_of_HSE06's_gap": 73, "G₀W₀'s_level_above_its_valence_band_eV": 3.92, "as_percent_of_its_gap": 68, "steps": [{"from_charge": 0, "to_charge": -1, "G₀W₀'s_level_with_the_atoms_held_eV": 4.81, "r²SCAN's_relaxation_energy_eV": 0.88, "change_in_a_larger_supercell_eV": -0.01}]}}}}, "HSE06": {"method": {"name": "HSE06 supercell at one k-point, with the atoms relaxed from where r²SCAN left them after a search in PBEsol, and corrected for its size, with r²SCAN's changes of energy in a larger supercell of 144 atoms", "program": "Our DFT code, after the semilocal runs in VASP 6.6.1, with our own scripts for the search, the relaxations and the size correction", "known_error": "As it's run here, against 45 measured levels of 3d metals on a site (19 in Si or Ge), this method was 0.18 eV off on average, or 16% of the gap (101% at worst), where guessing mid-gap is 24% off. Any that it didn't find in the gap (7) count as at its edge. That missed our pass mark, since it often mistook the change from one guest to another. As it's run here, 30 levels of 3d metals were 0.18 eV from measured ones on average, or 21% of their mean depth. Any that it didn't find in the gap (5) count as at its edge. The tests of the method as it's run here weren't blind: the calculation, and our rules for which values count, were refined after results on those cases had been seen, though nothing was fitted to them. It usually binds a localised hole less deeply than the study in r²SCAN does."}, "values": {"host_band_gap_eV": 5.36, "stable_charges": [2, 0, -1, -2], "further_charges_may_be_stable": true, "transition_levels": [{"charges": "+2/0", "above_valence_band_eV": 0.5, "below_conduction_band_eV": 4.85}, {"charges": "0/-1", "above_valence_band_eV": 3.57, "below_conduction_band_eV": 1.78}, {"charges": "-1/-2", "above_valence_band_eV": 5.14, "below_conduction_band_eV": 0.22}], "capture_of_a_carrier": {"charge_before": -1, "captures": "hole", "zero_phonon_line_eV": 3.57, "relaxation_energy_eV": 1.2, "mean_phonon_energy_meV": 75, "huang_rhys_factor": 15.9, "classical_barrier_to_nonradiative_capture_eV": 1.18, "emission_peak_if_radiative_eV": 2.38, "emission_width_at_300_K_eV": 0.75}}}, "DD-RSH-CAM": {"method": {"name": "DD-RSH-CAM supercell at one k-point, with the atoms relaxed from where r²SCAN left them after a search in PBEsol, and corrected for its size, with r²SCAN's changes of energy in a larger supercell of 144 atoms", "program": "Our DFT code, after the semilocal runs in VASP 6.6.1, with our own scripts for the search, the relaxations and the size correction", "known_error": "As it's run here, against 42 measured levels of 3d metals on a site (19 in Si or Ge), this method was 0.23 eV off on average, or 19% of the gap (89% at worst), where guessing mid-gap is 24% off. Any that it didn't find in the gap (7) count as at its edge. That missed our pass mark, since it often mistook the change from one guest to another. It gave no value for 3 more. As it's run here, 27 levels of 3d metals were 0.44 eV from measured ones on average, or 51% of their mean depth. We count that as a miss. Any that it didn't find in the gap (7) count as at its edge. It gave no value for 3 more, which may be the harder ones. The tests of the method as it's run here weren't blind: the calculation, and our rules for which values count, were refined after results on those cases had been seen, though nothing was fitted to them. Localised holes have come out over 1 eV too deep, which for Li in MgO is over 150% of the measured depth."}, "values": {"host_band_gap_eV": 6.52, "stable_charges": [2, 1, 0, -1, -2], "transition_levels": [{"charges": "+2/+1", "above_valence_band_eV": 1.09, "below_conduction_band_eV": 5.43}, {"charges": "+1/0", "above_valence_band_eV": 1.47, "below_conduction_band_eV": 5.05}, {"charges": "0/-1", "above_valence_band_eV": 4.02, "below_conduction_band_eV": 2.5}, {"charges": "-1/-2", "above_valence_band_eV": 5.84, "below_conduction_band_eV": 0.68}], "capture_of_a_carrier": {"charge_before": -1, "captures": "hole", "zero_phonon_line_eV": 4.02, "relaxation_energy_eV": 1.31, "mean_phonon_energy_meV": 76, "huang_rhys_factor": 17.3, "classical_barrier_to_nonradiative_capture_eV": 1.39, "emission_peak_if_radiative_eV": 2.71, "emission_width_at_300_K_eV": 0.78}, "further_charges_may_be_stable": true}}}, "formation_energy_from_the_elements_in_mid_gap": {"about": "The guest comes from its element at 0 K, and any atom that it replaces returns to its own, so no compound limits their chemical potentials. The Fermi level is in the middle of HSE06's gap, and each method has its own lowest charge there. The elements have r²SCAN's structures and magnetic orders in each method, but for weak moments and moves worth under 0.05 eV, and any change that r²SCAN found in a larger supercell is added in each. Unless it's noted otherwise, the r²SCAN and rev-vdW-DF2 values are VASP's, shifted by our DFT code's difference from it on single points in r²SCAN. The HSE06 value comes from the same code and supercells as its levels, with no dispersion forces. The rev-vdW-DF2 value comes from single points in VASP on r²SCAN's structures and spins, at each charge within 0.5 eV of the lowest in r²SCAN. HSE06's and rev-vdW-DF2's formation energies haven't been checked against measurements. HSE06's value rests on elemental Ti and Zr, and a hybrid is poorly suited to a metal with partly filled d bands.", "r²SCAN": {"program": "VASP, shifted towards our DFT code", "charge": 0, "energy_eV": 1.42}, "HSE06": {"program": "our DFT code", "charge": 0, "energy_eV": 1.45, "by_charge_with_fermi_level_at_valence_band_top_eV": {"+2": 0.44, "0": 1.45, "−1": 5.03, "−2": 10.16}}, "rev-vdW-DF2": {"program": "VASP, shifted towards our DFT code", "charge": 0, "energy_eV": 1.27}, "agreement": {"on_the_sign": "they agree", "spread_eV": 0.18, "spread_as_percent_of_the_mean_size": 13}}, "explaining_quantities": {"about": "These are for the first supercell, and the charges that came out stable, except those whose energy is only an estimate. Each functional relaxes from the last one's structure, and stops once it's predicted to gain under 8 meV more (16 in r²SCAN, after its first step), so distances may be a few hundredths of an Å off its own minimum, or still the last one's. One k-point can split bonds that should be equal, by as much as 6% for a soft centre in a narrow gap, and so a splitting of that size doesn't show a real distortion. A guest's move off its site may be false too. Orbitals are Kohn–Sham ones at the supercell's one k-point, which misses the band edges, and count from that functional's own valence-band top with no correction for the cell's charge, so they aren't transition levels. The nearest atoms needn't all be bonded.", "host_band_edges_on_r²SCAN's_structure_with_the_mean_potentials_aligned": {"r²SCAN": {"valence_band_top_eV": 0.0, "conduction_band_bottom_eV": 4.17}, "HSE06": {"valence_band_top_eV": -0.7, "conduction_band_bottom_eV": 4.59}}, "host_static_permittivity_in_r²SCAN_principal_values": [27.3, 30.3, 32.2], "r²SCAN": {"moments_and_shares": "within VASP's atomic spheres", "nearest_atoms_of_the_replaced_atom_Å": {"O": [2.11, 2.11, 2.11, 2.11, 2.11, 2.11]}, "by_charge": {"+2": {"no_atom_moved_in_this_functional": true, "nearest_atoms_Å": {"O": [1.86, 1.86, 2.0, 2.0, 2.05, 2.13]}, "guest_off_its_site_Å": 0.32, "largest_move_of_a_host_atom_Å": 1.03, "the_cell's_moment_μB": 0, "highest_filled_orbital": {"eV": -0.12, "percent_on_the_guest": 0}, "lowest_empty_orbital": {"eV": 3.27, "percent_on_the_guest": 21}}, "+1": {"nearest_atoms_Å": {"O": [1.87, 1.97, 1.98, 1.98, 2.0, 2.24]}, "guest_off_its_site_Å": 0.2, "largest_move_of_a_host_atom_Å": 0.15, "percent_of_the_trapped_carrier_on_the_guest": 1}, "0": {"no_atom_moved_in_this_functional": true, "nearest_atoms_Å": {"O": [1.98, 1.99, 2.0, 2.0, 2.02, 2.07]}, "guest_off_its_site_Å": 0.03, "largest_move_of_a_host_atom_Å": 0.12, "the_cell's_moment_μB": 0, "highest_filled_orbital": {"eV": -0.09, "percent_on_the_guest": 0}, "lowest_empty_orbital": {"eV": 3.29, "percent_on_the_guest": 85}}, "-1": {"no_atom_moved_in_this_functional": true, "nearest_atoms_Å": {"O": [2.03, 2.08, 2.1, 2.11, 2.11, 2.11]}, "guest_off_its_site_Å": 0.02, "largest_move_of_a_host_atom_Å": 0.06, "the_cell's_moment_μB": 1, "moment_on_the_guest_μB": 0.86, "highest_filled_orbital": {"eV": 3.21, "percent_on_the_guest": 85}, "lowest_empty_orbital": {"eV": 4.11, "percent_on_the_guest": 82}}, "-2": {"nearest_atoms_Å": {"O": [2.14, 2.14, 2.15, 2.17, 2.2, 2.2]}, "guest_off_its_site_Å": 0.01, "largest_move_of_a_host_atom_Å": 0.09, "the_cell's_moment_μB": 2, "moment_on_the_guest_μB": 1.44, "highest_filled_orbital": {"eV": 4.19, "percent_on_the_guest": 79}, "lowest_empty_orbital": {"eV": 4.34, "percent_on_the_guest": 1}}}}, "HSE06": {"moments_and_shares": "Hirshfeld's and Voronoi's, in our DFT code", "nearest_atoms_of_the_replaced_atom_Å": {"O": [2.1, 2.1, 2.1, 2.1, 2.11, 2.11]}, "by_charge": {"+2": {"nearest_atoms_Å": {"O": [1.84, 1.99, 1.99, 2.02, 2.11]}, "guest_off_its_site_Å": 0.32, "largest_move_of_a_host_atom_Å": 1.04, "the_cell's_moment_μB": 0, "highest_filled_orbital": {"eV": -0.12, "percent_on_the_guest": 0}, "lowest_empty_orbital": {"eV": 4.85, "percent_on_the_guest": 47}}, "0": {"no_atom_moved_in_this_functional": true, "nearest_atoms_Å": {"O": [1.97, 1.99, 2.0, 2.0, 2.01, 2.06]}, "guest_off_its_site_Å": 0.03, "largest_move_of_a_host_atom_Å": 0.12, "the_cell's_moment_μB": 0, "highest_filled_orbital": {"eV": -0.09, "percent_on_the_guest": 0}, "lowest_empty_orbital": {"eV": 4.62, "percent_on_the_guest": 70}}, "-1": {"nearest_atoms_Å": {"O": [2.03, 2.08, 2.11, 2.11, 2.11, 2.11]}, "guest_off_its_site_Å": 0.02, "largest_move_of_a_host_atom_Å": 0.05, "the_cell's_moment_μB": 1, "moment_on_the_guest_μB": 0.88, "highest_filled_orbital": {"eV": 2.54, "percent_on_the_guest": 79}, "lowest_empty_orbital": {"eV": 5.51, "percent_on_the_guest": 26}}, "-2": {"nearest_atoms_Å": {"O": [2.16, 2.16, 2.2, 2.2, 2.21, 2.21]}, "guest_off_its_site_Å": 0.0, "largest_move_of_a_host_atom_Å": 0.11, "the_cell's_moment_μB": 2, "moment_on_the_guest_μB": 1.6, "highest_filled_orbital": {"eV": 4.3, "percent_on_the_guest": 78}, "lowest_empty_orbital": {"eV": 5.5, "percent_on_the_guest": 0}}}}, "DD-RSH-CAM": {"moments_and_shares": "Hirshfeld's and Voronoi's, in our DFT code", "nearest_atoms_of_the_replaced_atom_Å": {"O": [2.09, 2.09, 2.09, 2.09, 2.11, 2.11]}, "by_charge": {"+2": {"nearest_atoms_Å": {"O": [1.84, 1.99, 2.0, 2.0, 2.09]}, "guest_off_its_site_Å": 0.31, "largest_move_of_a_host_atom_Å": 1.06, "the_cell's_moment_μB": 0, "highest_filled_orbital": {"eV": -0.12, "percent_on_the_guest": 0}, "lowest_empty_orbital": {"eV": 6.19, "percent_on_the_guest": 22}}, "+1": {"nearest_atoms_Å": {"O": [1.84, 1.95, 1.97, 1.97, 1.98, 2.24]}, "guest_off_its_site_Å": 0.23, "largest_move_of_a_host_atom_Å": 0.15, "the_cell's_moment_μB": 1, "moment_on_the_guest_μB": 0.0, "highest_filled_orbital": {"eV": -0.16, "percent_on_the_guest": 0}, "lowest_empty_orbital": {"eV": 3.71, "percent_on_the_guest": 2}}, "0": {"nearest_atoms_Å": {"O": [1.96, 1.98, 1.98, 1.99, 2.0, 2.05]}, "guest_off_its_site_Å": 0.03, "largest_move_of_a_host_atom_Å": 0.13, "the_cell's_moment_μB": 0, "highest_filled_orbital": {"eV": -0.09, "percent_on_the_guest": 0}, "lowest_empty_orbital": {"eV": 6.08, "percent_on_the_guest": 63}}, "-1": {"nearest_atoms_Å": {"O": [2.05, 2.08, 2.11, 2.11, 2.12, 2.12]}, "guest_off_its_site_Å": 0.01, "largest_move_of_a_host_atom_Å": 0.05, "the_cell's_moment_μB": 1, "moment_on_the_guest_μB": 0.9, "highest_filled_orbital": {"eV": 1.89, "percent_on_the_guest": 79}, "lowest_empty_orbital": {"eV": 6.7, "percent_on_the_guest": 0}}, "-2": {"nearest_atoms_Å": {"O": [2.17, 2.17, 2.21, 2.22, 2.22, 2.22]}, "guest_off_its_site_Å": 0.0, "largest_move_of_a_host_atom_Å": 0.13, "the_cell's_moment_μB": 2, "moment_on_the_guest_μB": 1.68, "highest_filled_orbital": {"eV": 4.09, "percent_on_the_guest": 78}, "lowest_empty_orbital": {"eV": 6.67, "percent_on_the_guest": 0}}}}}, "structure": {"host": {"relaxed_in": "r²SCAN", "relaxed_by": "our DFT code", "cell": {"a": 6.855, "b": 6.871, "c": 3.238}, "sites": [["Hf", "2a", 0, 0, 0], ["Zr", "2c", 0.5, 0, 0.5], ["O", "4g", 0.3043, 0, 0], ["O", "4j", 0, 0.1935, 0.5]], "starting_structure": "a calculated one from the Materials Project"}, "defect_in_r²SCAN": {"supercell_vectors_Å": [[6.855, -6.871, 0.0], [-6.855, -6.871, 0.0], [0.0, 0.0, -9.715]], "the_16_nearest_atoms_from_the_guest_by_charge_Å": {"+2": [["O", 1.17, -0.26, 1.41], ["O", -0.19, 1.85, -0.13], ["O", 1.19, -0.13, -1.6], ["O", -1.42, -0.2, 1.4], ["O", -0.69, -1.77, -0.77], ["O", -1.37, -0.64, -1.51], ["Zr", -0.22, -0.27, 3.11], ["Zr", 0.04, -0.24, -3.36], ["O", 3.3, 1.08, -0.08], ["Hf", -0.18, 3.19, 1.53], ["O", -0.18, 1.84, 3.12], ["O", 3.3, -1.57, -0.1], ["Hf", 3.32, -0.25, 1.52], ["Hf", -0.18, 3.25, -1.74], ["Hf", 3.28, -0.24, -1.71], ["O", -3.55, 1.07, -0.14]], "+1": [["O", 0.01, 1.87, -0.01], ["O", -1.28, -0.19, 1.48], ["O", -1.29, -0.19, -1.49], ["O", 1.31, -0.19, 1.48], ["O", 1.31, -0.19, -1.5], ["O", 0.01, -2.24, -0.01], ["Zr", 0.01, -0.22, 3.19], ["Zr", 0.01, -0.22, -3.19], ["O", -3.44, 1.13, -0.01], ["Hf", 0.01, 3.24, 1.63], ["O", 3.45, 1.13, -0.01], ["Hf", 0.01, 3.24, -1.64], ["O", 0.01, 1.89, 3.22], ["O", 0.01, 1.89, -3.24], ["O", -3.44, -1.52, -0.01], ["Hf", -3.41, -0.2, 1.59]], "0": [["O", -1.29, 0.02, 1.5], ["O", -1.29, 0.02, -1.52], ["O", 1.32, 0.02, 1.51], ["O", 0.01, -2.0, -0.01], ["O", 1.32, 0.02, -1.53], ["O", 0.01, 2.07, -0.01], ["Zr", 0.02, 0.02, 3.2], ["Zr", 0.02, 0.03, -3.21], ["O", -3.43, -1.3, -0.01], ["O", -3.43, 1.35, -0.01], ["O", 3.46, -1.3, -0.01], ["O", 3.45, 1.35, -0.01], ["Hf", 0.01, -3.38, 1.6], ["Hf", 0.01, -3.38, -1.62], ["Hf", -3.4, 0.03, 1.6], ["Hf", -3.39, 0.03, -1.62]], "-1": [["O", 0.0, -2.03, 0.01], ["O", 0.0, 2.08, 0.0], ["O", 1.36, 0.02, -1.6], ["O", -1.36, 0.02, -1.61], ["O", -1.36, 0.02, 1.61], ["O", 1.36, 0.02, 1.61], ["Zr", 0.0, 0.02, -3.18], ["Zr", 0.0, 0.02, 3.19], ["O", -3.45, -1.31, 0.0], ["O", 3.45, -1.31, 0.0], ["O", -3.45, 1.35, 0.0], ["O", 3.45, 1.35, 0.0], ["Hf", 0.0, -3.38, -1.61], ["Hf", 0.0, -3.38, 1.62], ["Hf", 3.4, 0.02, -1.61], ["Hf", -3.4, 0.02, -1.61]], "-2": [["O", 0.01, 2.14, -0.01], ["O", 0.01, -2.14, -0.01], ["O", -1.39, 0.0, 1.65], ["O", 1.4, 0.0, -1.66], ["O", 1.42, 0.0, 1.68], ["O", -1.4, 0.0, -1.69], ["Zr", 0.02, 0.0, 3.17], ["Zr", 0.0, 0.0, -3.18], ["O", -3.45, 1.33, -0.01], ["O", -3.45, -1.33, -0.01], ["O", 3.46, 1.33, -0.01], ["O", 3.46, -1.33, -0.01], ["Hf", -3.39, 0.0, 1.61], ["Hf", 0.0, -3.4, 1.59], ["Hf", 0.0, 3.4, 1.59], ["Hf", 0.01, -3.4, -1.61]]}}}, "notes": {"on all the methods": ["Charges from +2 to −2 were calculated, in a supercell of 72 atoms whose images lie 9.7 Å apart. There, at one mean-value k-point, away from Γ, VASP relaxed 47 defect structures with PBEsol, and then, with r²SCAN, the best at each charge that the defect held. A relaxation stops, often at its first step in the second functional, once it is predicted to gain under 4 meV more in the first or 8 meV in the second (16 after its first step), and that gain is counted. One that runs out of steps may have up to 50 meV left. The size correction (after Kumagai and Oba) uses a static permittivity of 27 to 32 by axis. Of the structures in PBEsol, 24 began from random distortions, at charges of +2, 0, −1 and −2, and twelve of these came to no usable end. Where PBEsol left other forms near the best there, the lowest few were relaxed in r²SCAN too. That stage found no clearly lower state that is counted.", "An electron that might trap itself beside it wasn't sought.", "This Ti has no valence electron left to give once the defect's charge is 0, so at +2 the further holes are on the host's atoms.", "Only the nearest neighbours are listed, so longer bonds may be left out.", "Every value leaves out spin–orbit coupling, which in r²SCAN hardly changes the host's gap.", "The host was relaxed with its symmetry kept. On a coarser k-mesh that both codes took, VASP's gap with the supercell's PAW files differs from our DFT code's in HSE06 by −0.014 eV (−0.3%), and in DD-RSH-CAM by −0.007 eV (−0.1%).", "DD-RSH-CAM's share of exact exchange comes from the electronic permittivity in r²SCAN, and wasn't made self-consistent. Fitted to the screening in the random-phase approximation on r²SCAN's bands, its inverse range is 1.44 Å⁻¹.", "The search can still miss a lower structure. In 91 settled defects of a random sample, twelve further random starting structures at each charge that they held lowered the least energy at some Fermi level by over 0.1 eV in 11, in r²SCAN's first supercell. The median of those falls was 0.4 eV (17% of the gap), and the largest 1.9 eV. Counting unstable charges too, 27 of 424 states fell by over 0.1 eV. This record's values include no such further random structures.", "To scale any error here, 0.1 eV is 1.9% of this crystal's gap in HSE06. The tests and other runs of ours that the methods' notes cite mostly used earlier builds of the programs."], "on r²SCAN": ["Aligned by the mean electrostatic potential, HSE06's valence-band top lies 0.70 eV below r²SCAN's, and its conduction-band bottom 0.42 eV above r²SCAN's, whose gap is 4.17 eV with the supercell's settings. Unless it is said below, a deep level stays put while those edges move, so its depth changes by that edge's shift.", "With r²SCAN, VASP also relaxed the states that are stable or nearly so in a larger supercell, of 144 atoms whose images lie 13.7 Å apart, and corrected them likewise. That changed their energies by +0.06 eV at +2, −0.04 eV at +1 with the hole trapped, −0.03 eV at 0, −0.04 eV at −1 and −0.05 eV at −2. The results include those changes, while the structures and the relaxation that follows a capture are the first cell's. Any other charge takes the change of the nearest one that was repeated without a trapped carrier. Counting from the valence-band top, the first cell alone gave (+2/+1) unsettled at 0.14 eV; (+1/0) at 0.59 eV; (0/−1) at 3.87 eV; (−1/−2) at 4.92 eV.", "The level (+2/+1) isn't settled, since if the localised hole comes out too deep, it comes out too near the valence band. The crossing (+2/0) doesn't depend on that, and lies 0.32 eV above the valence-band top. At the level (+1/0) the hole is localised on a single O (one with 2 Hf and 1 Ti neighbours). Its energy is taken from the orbital that it empties, in the distorted cell with that orbital filled, since r²SCAN would spread it out, and moves with the valence-band top from r²SCAN to HSE06.", "At a charge of 0, it has 6 O at 1.98 to 2.07 Å, where Zr had 6 O at 2.10 Å. At a charge of −1, with one unpaired electron and 89% of the atoms' spin on one Ti, it has 6 O at 2.03 to 2.11 Å, where Zr had 6 O at 2.10 Å. At a charge of +2, it has 6 O at 1.86 to 2.13 Å, where Zr had 6 O at 2.10 Å, and lies 0.3 Å off the site, and one O atom has moved 1.0 Å off its site, and two O have formed a bond of 1.51 Å. At a charge of −2, with two unpaired electrons and 82% of the atoms' spin on one Ti, it has 6 O at 2.14 to 2.20 Å, where Zr had 6 O at 2.10 Å. At a charge of +1 the defect has the localised hole. 75% of its orbital is on one O. The O's bond to Ti, of 2.00 Å, lengthens by 0.24 Å, and its 2 bonds to Hf, of 2.12 Å, lengthen by 0.11 Å.", "These energies put the crystal 53 meV per atom above its competing phases of other formulas, so it is taken as level with them, which narrows the chemical potentials' range or fixes them.", "Of that relaxation, 0.35 eV is the correction for the cell's size, mostly for the ions' polarisation beyond it. The motion and its forces are only those within the cell. By the forces that set off that motion, the phonons' mean energy is 76 meV, and so the Huang–Rhys factor is 13. That makes the band 0.63 eV wide at half its height in the cold, and 0.67 eV at 300 K. The two states' parabolas cross 2.2 eV up, which is the classical barrier to capture without light. Any error in HSE06's gap passes into these energies. Stiff modes rule the phonons' mean energy, so the Huang–Rhys factor is a lower bound. This isn't the light of a transition within Ti's own d or f shells, which wasn't calculated. The hole is taken from its band's edge, though by this method it first traps itself in this crystal, by 0.34 eV, which would lower the zero-phonon line by as much. In our tests of an earlier version of this method in GaN, emission peaks were 0.15 to 0.9 eV too low, or 4 to 26% of its gap.", "Where Ti has a partly filled d or f shell, its levels are less sure, since r²SCAN misplaces such a shell.", "By this method a hole also traps itself in the perfect crystal, by 0.34 eV, so no more than the rest of its depth binds it to the defect.", "These numbers aren't settled, and are only for information. Counted from the valence-band top, the runs put the level (+2/+1) at 0.04 eV.", "O₂ is taken as no richer than at 1000 K and 1 bar, and all else is at 0 K. With the Fermi level less than 0.42 eV above the valence-band top, or less than 1.26 eV below the conduction-band bottom, its energy is below zero, so it would form until it had pushed the Fermi level back. No growth is in equilibrium with so unstable a crystal. ", "The level (−1/−2) lies inside r²SCAN's own conduction band, and would leave the gap if it moved with that edge to HSE06's. By this method, the last electron at a charge of −2 is bound hardly more deeply, if at all, than one that traps itself in the perfect crystal, which gains 0.37 eV with its self-interaction avoided. So it may belong or pass to the host, and that charge may not be stable. The charge +1 is stable by only 0.28 eV, which is within this method's error, so it may not be stable at all. HSE06 often makes so wide a gap too narrow, by a few tenths of an eV or, in the widest, by over 2 eV, so levels may lie further from one edge or both than is given, and one just inside the true gap may be missed. The edges' error also passes into the formation energies of charged states, and of those with a shallow or localised carrier.", "The search didn't go past a charge of +2, at which two O are bonded to each other. Such a state can often take a further hole, so a higher charge may be stable.", "At a charge of +2, some of the holes are in a bond between the host's own O atoms. In r²SCAN the lowest such bond that we found in the perfect crystal, calculated likewise, has its own level (+2/0) 0.01 eV above the valence-band top.", "The chemical potentials rest on energies at 0 K in r²SCAN, by our DFT code, of the elements, the host and any competing phases, each relaxed within its symmetry and searched for lower magnetic states in small cells. Those phases were picked from lists of known and predicted crystals by earlier calculations and learned potentials' estimates, so one may have been missed. Unmeasured cells that seem to be only the host with a little of the guest weren't counted.", "The formation energy depends only on the difference between the two chemical potentials, and other pairs may give the same."], "on HSE06": ["Our DFT code then relaxed the perfect cell and five of the defect's structures in HSE06, on the same lattice. The perfect cell's atoms moved by up to 0.01 Å, which gained 0.09 eV, and the defect's structures were given the same moves beforehand. The valence-band top and the gap of 5.36 eV are HSE06's by our DFT code for the crystal's own cell, whose atoms were relaxed likewise, but on a k-mesh and with its symmetry kept. That widened the gap by 0.06 eV.", "At each structure's end our DFT code searched for a lower electronic state, with the net spin free. The atoms were held in that search, so it can miss a state that is lower only once they have moved. For the states that count it found none more than 0.03 eV lower.", "With r²SCAN, VASP also relaxed the states that are stable or nearly so in a larger supercell, of 144 atoms whose images lie 13.7 Å apart, and corrected them likewise. That changed their energies by +0.06 eV at +2, −0.04 eV at +1, −0.03 eV at 0, −0.04 eV at −1 and −0.05 eV at −2. HSE06 wasn't run in that cell, and its energies at those charges are given the same changes. Any other charge takes the change of the nearest one that was repeated without a trapped carrier. Where its own hole is spread and not trapped, that state takes the change of the one without it.", "As the Fermi level rises through the gap, the defect's charge goes from +2 to 0, then −1, then −2. (+2/0) lies 0.50 eV above the valence-band top and 4.85 eV below the conduction-band bottom. It takes more than one electron at once, but there the charge +1 lies 0.05 eV higher, so near that a negative U isn't shown. (0/−1) lies 3.57 eV above the valence-band top and 1.78 eV below the conduction-band bottom. (−1/−2) lies 5.14 eV above the valence-band top and 0.22 eV below the conduction-band bottom.", "That study's energy at a charge of +1 isn't plain r²SCAN's, whose self-interaction tends to spread a carrier. The trapped hole's energy is taken from its orbital, as calculated in the same structure without that carrier.", "At a charge of 0, it has 6 O at 1.97 to 2.06 Å, where Zr had 6 O at 2.10 Å. At a charge of −1, with one unpaired electron and 86% of the atoms' spin on one Ti, it has 6 O at 2.03 to 2.11 Å, where Zr had 6 O at 2.10 Å. At a charge of −2, with two unpaired electrons and 80% of the atoms' spin on one Ti, it has 6 O at 2.16 to 2.21 Å, where Zr had 6 O at 2.10 Å.", "The defect's own relaxation in HSE06 gained 0.03 eV at +2, 0.02 eV at +1, 0.00 eV at 0, 0.02 eV at −1 and 0.04 eV at −2. With self-interaction taken out, the study in r²SCAN traps a hole 0.60 eV from the valence-band top, at a charge of +1. Methods can differ by half an eV or more on such a carrier, even on one structure.", "At a charge of −1 the defect can capture a hole from the valence-band top, which frees 3.57 eV. The atoms then move, by 1.3 amu^½ Å in mass-weighted distance, and give 1.20 eV to phonons, so the emission peaks at 2.38 eV. Of that relaxation, 0.37 eV is the correction for the cell's size, mostly for the ions' polarisation beyond it. The motion and its forces are only those within the cell. By the forces that set off that motion, the phonons' mean energy is 75 meV, and so the Huang–Rhys factor is 16. That makes the band 0.71 eV wide at half its height in the cold, and 0.75 eV at 300 K. The two states' parabolas cross 1.2 eV up, which is the classical barrier to capture without light. Any error in HSE06's gap passes into these energies. Stiff modes rule the phonons' mean energy, so the Huang–Rhys factor is a lower bound. This isn't the light of a transition within Ti's own d or f shells, which wasn't calculated. This hybrid's light, as it's calculated here, wasn't checked against measurement.", "Where Ti has a partly filled d or f shell, its levels are less sure, since its starting structures and spins come from semilocal functionals, and a hybrid too can misplace such a shell. That near the conduction-band bottom, and at so high a charge, (−1/−2) may not lie in the gap at all, given the error of the correction for the cell's size.", "In the study in r²SCAN, the last hole at a charge of +2 is bound hardly more deeply, if at all, than one that traps itself in the perfect crystal, which gains 0.34 eV with its self-interaction avoided. So it may belong or pass to the host, and that charge may not be stable. In the study in r²SCAN, the last electron at a charge of −2 is bound hardly more deeply, if at all, than one that traps itself in the perfect crystal, which gains 0.37 eV with its self-interaction avoided. So it may belong or pass to the host, and that charge may not be stable. HSE06 often makes so wide a gap too narrow, by a few tenths of an eV or, in the widest, by over 2 eV, so levels may lie further from one edge or both than is given, and one just inside the true gap may be missed.", "At a charge of +2, some of the holes are in a bond between the host's own O atoms. In HSE06 the lowest such bond that we found in the perfect crystal, calculated likewise, has its own level (+2/0) 0.17 eV above the valence-band top. To move two of the defect's holes into one far away would cost 0.66 eV at +2."], "on DD-RSH-CAM": ["Our DFT code then relaxed the perfect cell and five of the defect's structures in DD-RSH-CAM, on the same lattice. The perfect cell's atoms moved by up to 0.02 Å, which gained 0.13 eV, and the defect's structures were given the same moves beforehand. The valence-band top and the gap of 6.52 eV are DD-RSH-CAM's by our DFT code for the crystal's own cell, whose atoms were relaxed likewise, but on a k-mesh and with its symmetry kept. That widened the gap by 0.09 eV. DD-RSH-CAM's share of exact exchange falls from 100% at short range to 22% at long range, which is the inverse of the crystal's electronic permittivity, and is half way between at 0.3 Å. Where a band edge is made of d levels whose shell isn't full, DD-RSH-CAM's gap can be far too wide: by 1 to 3 eV in the monoxides from MnO to NiO (Liu et al., 2020, J. Phys.: Condens. Matter 32, 015502). In our tests it is 0.7 eV too wide in TiO₂, whose shell is empty, and in LiCoO₂, whose cobalt has no moment, it is 6.5 eV where HSE06 gives 4.2.", "At each structure's end our DFT code searched for a lower electronic state, with the net spin free. The atoms were held in that search, so it can miss a state that is lower only once they have moved. For the states that count it found none more than 0.03 eV lower.", "With r²SCAN, VASP also relaxed the states that are stable or nearly so in a larger supercell, of 144 atoms whose images lie 13.7 Å apart, and corrected them likewise. That changed their energies by +0.06 eV at +2, −0.04 eV at +1, −0.03 eV at 0, −0.04 eV at −1 and −0.05 eV at −2. DD-RSH-CAM wasn't run in that cell, and its energies at those charges are given the same changes. Any other charge takes the change of the nearest one that was repeated without a trapped carrier. Where its own hole is spread and not trapped, that state takes the change of the one without it.", "As the Fermi level rises through the gap, the defect's charge goes from +2 to +1, then 0, then −1, then −2. (+2/+1) lies 1.09 eV above the valence-band top and 5.43 eV below the conduction-band bottom. (+1/0) lies 1.47 eV above the valence-band top and 5.05 eV below the conduction-band bottom. (0/−1) lies 4.02 eV above the valence-band top and 2.50 eV below the conduction-band bottom. (−1/−2) lies 5.84 eV above the valence-band top and 0.68 eV below the conduction-band bottom.", "That puts (+1/0) 4.70 eV, (0/−1) 1.44 eV and (−1/−2) 0.39 eV below HSE06's conduction-band bottom. That study's energy at a charge of +1 isn't plain r²SCAN's, whose self-interaction tends to spread a carrier. The trapped hole's energy is taken from its orbital, as calculated in the same structure without that carrier.", "At a charge of 0, it has 6 O at 1.96 to 2.05 Å, where Zr had 6 O at 2.09 Å. At a charge of +1, with one unpaired electron and 87% of the atoms' spin on one O, it has 6 O at 1.84 to 2.24 Å, where Zr had 6 O at 2.09 Å. At a charge of −1, with one unpaired electron and 88% of the atoms' spin on one Ti, it has 6 O at 2.05 to 2.12 Å, where Zr had 6 O at 2.09 Å. At a charge of −2, with two unpaired electrons and 84% of the atoms' spin on one Ti, it has 6 O at 2.17 to 2.22 Å, where Zr had 6 O at 2.09 Å.", "The defect's own relaxation in DD-RSH-CAM gained 0.08 eV at +2, 0.05 eV at +1, 0.01 eV at 0, 0.03 eV at −1 and 0.11 eV at −2. With self-interaction taken out, the study in r²SCAN traps a hole 0.60 eV from the valence-band top, at a charge of +1. Methods can differ by half an eV or more on such a carrier, even on one structure.", "At a charge of −1 the defect can capture a hole from the valence-band top, which frees 4.02 eV. The atoms then move, by 1.4 amu^½ Å in mass-weighted distance, and give 1.31 eV to phonons, so the emission peaks at 2.71 eV. Of that relaxation, 0.38 eV is the correction for the cell's size, mostly for the ions' polarisation beyond it. The motion and its forces are only those within the cell. By the forces that set off that motion, the phonons' mean energy is 76 meV, and so the Huang–Rhys factor is 17. That makes the band 0.74 eV wide at half its height in the cold, and 0.78 eV at 300 K. The two states' parabolas cross 1.4 eV up, which is the classical barrier to capture without light. Any error in DD-RSH-CAM's gap passes into these energies. Stiff modes rule the phonons' mean energy, so the Huang–Rhys factor is a lower bound. This isn't the light of a transition within Ti's own d or f shells, which wasn't calculated. This hybrid's light, as it's calculated here, wasn't checked against measurement.", "Where Ti has a partly filled d or f shell, its levels are less sure, since its starting structures and spins come from semilocal functionals, and a hybrid too can misplace such a shell.", "In the study in r²SCAN, the last hole at a charge of +2 is bound hardly more deeply, if at all, than one that traps itself in the perfect crystal, which gains 0.34 eV with its self-interaction avoided. So it may belong or pass to the host, and that charge may not be stable. In the study in r²SCAN, the last electron at a charge of −2 is bound hardly more deeply, if at all, than one that traps itself in the perfect crystal, which gains 0.37 eV with its self-interaction avoided. So it may belong or pass to the host, and that charge may not be stable.", "The search didn't go past a charge of +2, at which two O are bonded to each other. Such a state can often take a further hole, so a higher charge may be stable.", "The search can miss holes that are trapped on separate anions, and the hybrid was given a further start for them only where its notes say so, on one choice of atoms. So a state with several holes may lie lower than any here, by some tenths of an eV or more, which would move or add levels on the valence band's side.", "At a charge of +2, some of the holes are in a bond between the host's own O atoms. In DD-RSH-CAM the lowest such bond that we found in the perfect crystal, calculated likewise, has its own level (+2/0) 0.93 eV above the valence-band top. To move two of the defect's holes into one far away would cost 0.70 eV at +2."]}, "run_times": ["HSE06 single point, with a search for lower states, in our DFT code, 2 runs (72 atoms): 189 to 493 s each on 8 vCPUs (AMD EPYC).", "HSE06 relaxation, with a search for lower states, in our DFT code, 6 runs (72 atoms): 308 to 3,397 s each on 8 vCPUs (AMD EPYC, Intel Xeon).", "HSE06 band edges of the host in our DFT code (6 atoms): 9 s on 16 vCPUs (AMD EPYC).", "HSE06 relaxation of the host's own cell in our DFT code (6 atoms): 38 s on 8 vCPUs (Intel Xeon).", "HSE06 band edges of the host in our DFT code (6 atoms): 15 s on 8 vCPUs (AMD EPYC).", "DD-RSH-CAM single point, with a search for lower states, in our DFT code, 2 runs (72 atoms): 762 to 921 s each on 8 vCPUs (AMD EPYC, Intel Xeon).", "DD-RSH-CAM relaxation, with a search for lower states, in our DFT code, 6 runs (72 atoms): 475 to 3,331 s each on 8 vCPUs (AMD EPYC, Intel Xeon).", "DD-RSH-CAM band edges of the host in our DFT code (6 atoms): 15 s on 16 vCPUs (AMD EPYC).", "DD-RSH-CAM relaxation of the host's own cell in our DFT code (6 atoms): 37 s on 8 vCPUs (AMD EPYC).", "DD-RSH-CAM band edges of the host in our DFT code (6 atoms): 45 s on 8 vCPUs (Intel Xeon).", "HSE06 single point of a reference in our DFT code, 2 runs (2 atoms): 37 to 41 s each on 8 vCPUs (AMD EPYC).", "r²SCAN single point, with a search for lower states, in our DFT code, 6 runs (72 atoms): 51 to 559 s each on 8 vCPUs (AMD EPYC, Intel Xeon).", "r²SCAN single point of a reference in our DFT code, 2 runs (2 atoms): 6 to 8 s each on 8 vCPUs (AMD EPYC).", "G₀W₀ of the host in our DFT code (6 atoms): 7 s on 16 vCPUs (AMD EPYC).", "G₀W₀ of a doped supercell in our DFT code (72 atoms): 142 s on 16 vCPUs (Intel Xeon)."]}